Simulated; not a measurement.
{"material": "amorphous Si₄₅La₂₈Al₂₇ oxide", "family": "silicate glasses and oxynitrides", "design": {"base": "Si", "second": "La", "second_percent": 28, "third": "Al", "third_percent": 27, "fourth": null, "fourth_percent": 0, "nitrogen": 0}, "nominal_atomic_percent": {"Al": 9.91, "La": 10.28, "O": 63.3, "Si": 16.51}, "method": "One cell of this glass, which learned potentials quenched from the melt and DFT then relaxed. One cell's values scatter about the glass's. Springs kept the hot anions from pairing. So fast a quench leaves more disorder than a real glass has, and the composition may really crystallise or unmix. VASP then calculated the cells in r²SCAN+rVV10 at one k-point, without spin. A cell counts as relaxed if no force is over 0.15 eV/Å. A learned potential proposes how the ions follow a strain or a field, and directions in which it slides are pinned. That can leave one cell's modulus a fifth too high. The moduli are Voigt's averages, an upper bound. Neighbours are counted within 1.32 times the cation's usual distance to its three nearest anions, and their means are over the cations. The mean bond length averages each kind of bond's median. The formation energy is from the elements' crystals and molecules, whose runs had their own cutoff and k-meshes, with no correction. The electrons' responses are plain r²SCAN's. The spectrum is of independent electrons on a finer mesh, with the empty bands raised by HSE06's shift. Tauc's line is fitted where α is 30,000 to 200,000 per cm, and no gap is given where it ends well below the cells' lowest transitions. The index is at 633 nm, from ε∞ in a finite field, with that spectrum's dispersion.", "check_against_measurements": {"summary": "Against measurements on dense films and bulk glasses of oxides and oxynitrides, this method's mean error, and its root-mean-square error in a change, were: density 1% low and 5% (45 cases); Young's modulus 18% low and 21% (29 cases); index 1% high and 3% (34 cases); dielectric constant κ 3% low and 37% (76 cases); Tauc gap 13% low and 23% (31 cases, and 1 with no value). Over amorphous materials of all sorts, they were 1% high and 2% for 50 bond lengths, and 1% high and 13% for 53 coordination numbers. No formation energy or thermal conductivity was compared.", "properties": {"density": {"bar": "met", "least_change_taken_as_resolved": "12%"}, "Young's modulus": {"bar": "missed, with an error in a change of 21% (23% among films), against a bar of 11% and 64% for predicting no change", "least_change_taken_as_resolved": "26%"}, "refractive index": {"bar": "missed, with an error in a change of 4.1% among films, against a bar of 3.5% and 19% for predicting no change", "least_change_taken_as_resolved": "7%"}, "dielectric constant κ": {"bar": "missed, with an error in a change of 37% (45% among films), against a bar of 15% and 90% for predicting no change", "least_change_taken_as_resolved": "45%"}, "Tauc gap": {"bar": "missed, with an error in a change of 23%, against a bar of 9% and 39% for predicting no change", "least_change_taken_as_resolved": "26%"}, "mean bond length": {"bar": "missed, with an error in a change of 2.7% among films, against a bar of 2% and 22% for predicting no change", "least_change_taken_as_resolved": "4%"}, "mean coordination number": {"bar": "missed, with an error in a change of 13% (15% among films), against a bar of 10% and 69% for predicting no change", "least_change_taken_as_resolved": "17%"}}}, "atoms_in_the_cell": {"Al": 10, "La": 10, "O": 64, "Si": 17}, "density_g_per_cm3": 3.898, "youngs_modulus_gpa": 93.636, "mean_coordination": 5.0, "mean_bond_length_angstrom": 2.053, "formation_energy_ev_per_atom": -3.281, "static_dielectric_constant": 10.716, "refractive_index": 1.719, "tauc_gap_ev": 6.617, "bulk_modulus_gpa": 78.221, "shear_modulus_gpa": 36.0, "electronic_dielectric_constant": 2.91, "hse06_gap_between_levels_at_gamma_ev": 5.736, "failures": [], "structure_from_the_learned_potential": {"cubic_cell_side_angstrom": 11.054, "positions_angstrom": {"Al": [[9.496, 9.288, 10.244], [8.247, 6.709, 7.011], [1.567, 9.239, 8.61], [0.505, 5.598, 4.569], [2.635, 7.448, 3.874], [0.205, 0.716, 8.652], [3.348, 10.226, 3.5], [9.455, 1.108, 6.064], [0.085, 3.259, 2.586], [10.343, 9.861, 6.434]], "La": [[0.77, 0.483, 0.896], [6.387, 9.606, 6.044], [7.989, 0.859, 8.94], [8.432, 4.481, 4.029], [4.112, 10.831, 9.873], [6.726, 10.094, 2.132], [2.189, 3.396, 10.421], [1.657, 7.609, 0.717], [4.396, 4.114, 4.682], [4.217, 6.793, 8.293]], "O": [[10.584, 8.63, 5.306], [2.703, 5.091, 8.51], [3.82, 7.163, 10.765], [8.95, 8.532, 3.255], [5.514, 6.919, 1.772], [5.224, 2.5, 1.426], [0.121, 9.98, 7.951], [0.102, 5.318, 8.465], [1.127, 2.899, 1.279], [6.386, 2.794, 7.484], [6.878, 4.765, 9.147], [4.513, 0.242, 2.685], [5.573, 0.449, 7.72], [1.685, 1.909, 5.222], [10.988, 4.024, 4.139], [8.598, 2.068, 4.905], [10.006, 1.499, 7.65], [6.478, 7.376, 10.512], [0.064, 9.131, 1.609], [4.26, 2.149, 9.198], [1.364, 7.51, 8.511], [8.693, 10.6, 6.546], [5.142, 9.322, 0.624], [8.05, 7.764, 5.593], [4.109, 6.458, 3.958], [0.93, 1.653, 9.96], [10.834, 0.223, 5.343], [6.846, 0.13, 4.332], [1.381, 3.248, 7.45], [1.827, 0.766, 7.696], [3.929, 10.21, 5.192], [10.084, 10.938, 10.058], [9.804, 4.215, 1.842], [1.974, 9.747, 10.253], [6.922, 7.321, 7.954], [5.247, 5.048, 6.976], [3.001, 8.69, 2.682], [8.03, 9.328, 9.279], [7.557, 1.72, 2.429], [6.316, 2.931, 4.368], [3.106, 1.193, 0.74], [2.234, 8.232, 5.374], [10.92, 1.565, 3.124], [9.853, 6.793, 1.585], [9.878, 6.29, 4.586], [5.984, 8.497, 3.765], [5.423, 9.104, 8.908], [10.481, 7.812, 10.059], [3.026, 9.412, 7.681], [6.833, 0.881, 0.092], [3.815, 2.333, 6.612], [8.685, 9.132, 0.799], [1.38, 6.419, 3.298], [7.898, 4.989, 6.683], [8.642, 2.861, 9.545], [9.05, 5.3, 10.61], [7.276, 3.633, 0.535], [3.414, 2.697, 3.166], [9.741, 7.278, 7.648], [1.456, 5.485, 6.06], [0.63, 5.481, 0.256], [4.675, 8.025, 6.358], [1.781, 11.01, 3.419], [6.522, 5.737, 3.877]], "Si": [[6.61, 4.428, 7.558], [10.152, 5.399, 0.76], [7.233, 1.651, 4.071], [1.407, 4.872, 7.558], [3.962, 1.675, 2.058], [10.899, 6.933, 8.706], [3.388, 9.004, 6.151], [5.173, 7.708, 0.412], [6.745, 2.193, 1.035], [6.779, 8.318, 9.22], [2.168, 2.001, 6.767], [0.82, 0.916, 4.268], [5.579, 6.965, 3.403], [9.384, 7.832, 4.676], [7.988, 4.14, 10.2], [9.712, 8.385, 1.813], [4.972, 1.955, 7.766]]}}, "structure_relaxed_by_dft": {"cubic_cell_side_angstrom": 11.042, "positions_angstrom": {"Al": [[9.49, 9.282, 10.215], [8.234, 6.698, 6.993], [1.56, 9.219, 8.608], [0.514, 5.597, 4.559], [2.644, 7.44, 3.87], [0.198, 0.712, 8.642], [3.353, 10.214, 3.499], [9.442, 1.119, 6.053], [0.09, 3.259, 2.582], [10.325, 9.855, 6.428]], "La": [[0.748, 0.495, 0.888], [6.374, 9.593, 6.052], [7.983, 0.869, 8.937], [8.42, 4.479, 4.03], [4.109, 10.803, 9.878], [6.724, 10.085, 2.138], [2.198, 3.386, 10.395], [1.654, 7.603, 0.732], [4.331, 4.096, 4.675], [4.218, 6.785, 8.285]], "O": [[10.579, 8.634, 5.293], [2.701, 5.085, 8.516], [3.819, 7.135, 10.769], [8.936, 8.542, 3.248], [5.535, 6.905, 1.778], [5.198, 2.51, 1.426], [0.112, 9.957, 7.948], [0.099, 5.298, 8.447], [1.119, 2.899, 1.265], [6.388, 2.781, 7.48], [6.865, 4.764, 9.127], [4.516, 0.243, 2.687], [5.593, 0.43, 7.711], [1.685, 1.905, 5.215], [11.002, 4.018, 4.139], [8.571, 2.08, 4.905], [9.998, 1.504, 7.639], [6.483, 7.356, 10.495], [0.07, 9.141, 1.618], [4.261, 2.135, 9.187], [1.365, 7.489, 8.498], [8.676, 10.597, 6.54], [5.15, 9.306, 0.624], [8.047, 7.767, 5.589], [4.117, 6.448, 3.961], [0.953, 1.635, 9.938], [10.821, 0.225, 5.337], [6.826, 0.138, 4.335], [1.404, 3.233, 7.45], [1.818, 0.737, 7.681], [3.914, 10.208, 5.198], [10.072, 10.934, 10.04], [9.798, 4.222, 1.842], [1.961, 9.725, 10.252], [6.91, 7.306, 7.932], [5.227, 5.027, 6.959], [3.015, 8.677, 2.68], [8.028, 9.316, 9.249], [7.536, 1.738, 2.43], [6.269, 2.931, 4.375], [3.096, 1.171, 0.743], [2.22, 8.222, 5.365], [10.903, 1.565, 3.117], [9.849, 6.802, 1.583], [9.879, 6.291, 4.567], [5.975, 8.502, 3.77], [5.419, 9.087, 8.895], [10.47, 7.805, 10.046], [3.018, 9.395, 7.685], [6.813, 0.892, 0.087], [3.818, 2.3, 6.601], [8.678, 9.139, 0.785], [1.398, 6.403, 3.285], [7.888, 4.98, 6.664], [8.64, 2.863, 9.561], [9.036, 5.318, 10.596], [7.244, 3.655, 0.534], [3.37, 2.685, 3.155], [9.729, 7.256, 7.637], [1.472, 5.467, 6.05], [0.634, 5.488, 0.247], [4.654, 8.01, 6.347], [1.785, 10.995, 3.413], [6.557, 5.754, 3.885]], "Si": [[6.601, 4.42, 7.539], [10.14, 5.408, 0.757], [7.203, 1.662, 4.072], [1.413, 4.857, 7.552], [3.948, 1.665, 2.056], [10.886, 6.914, 8.698], [3.371, 8.996, 6.15], [5.182, 7.687, 0.417], [6.723, 2.209, 1.033], [6.778, 8.3, 9.203], [2.17, 1.977, 6.761], [0.82, 0.913, 4.258], [5.59, 6.962, 3.41], [9.375, 7.834, 4.666], [7.975, 4.152, 10.191], [9.7, 8.393, 1.807], [4.978, 1.933, 7.753]]}}, "run_times": ["melt and quench on the learned potential PET-MAD-S 1.6 (with VASP's single points, to correct its pressure), 6 runs (98 to 101 atoms): 6,202 to 7,200 s each on 4 vCPUs (AMD EPYC).", "r²SCAN+rVV10 relaxation in VASP, 6 runs (98 to 101 atoms): 525 to 1,552 s each on 16 vCPUs (AMD EPYC, Intel Xeon).", "r²SCAN response to a field in VASP, 4 runs (98 to 101 atoms): 1,624 to 2,816 s each on 16 vCPUs (AMD EPYC).", "r²SCAN+rVV10 force constants in VASP, 4 runs (98 to 101 atoms): 657 to 1,171 s each on 16 vCPUs (AMD EPYC, Intel Xeon).", "r²SCAN+rVV10 elastic constants in VASP, 6 runs (98 to 101 atoms): 1,009 to 3,169 s each on 16 vCPUs (AMD EPYC).", "HSE06 levels in VASP, 4 runs (98 to 101 atoms): 233 to 330 s each on 16 vCPUs (AMD EPYC).", "r²SCAN optical spectrum in VASP, 4 runs (98 to 101 atoms): 584 to 1,912 s each on 16 vCPUs (AMD EPYC)."]}